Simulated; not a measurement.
{"formula": "BaLaPd2Ga2", "space_group": "P-3m1", "property": "electric field gradients and quadrupole couplings", "method": {"name": "r²SCAN", "program": "our DFT code", "known_error": "In our tests on 74 crystals, 83 quadrupole couplings of various elements lay typically 10% from the measured ones, and within 25% four times in five, though small ones can be far off."}, "notes": ["The gradients are for atoms at rest. Vzz is the tensor's principal value of largest size. A coupling is the size of eQVzz/h, for the isotope's tabulated quadrupole moment Q (Stone, IAEA, INDC(NDS)-0833, 2021).", "The gradient at Pd is what is left of large parts that cancel. In our repeats of gradients over 0.3 × 10²¹ V/m² that passed our other checks, our DFT code's and VASP's sizes differed by over a quarter at 3 of 36 sites of Pd and 12 of 55 of Pt."], "caution": "Some of these results are doubtful; see the notes after them.", "values": {"sites": {"Ba": {"Vzz_1e21_V_per_m2": -11.7, "asymmetry": 0.0, "isotope": "137Ba", "quadrupole_coupling_size_MHz": 66.8, "highest_NQR_line_MHz": 33.4}, "La": {"Vzz_1e21_V_per_m2": -5.49, "asymmetry": 0.0, "isotope": "139La", "quadrupole_coupling_size_MHz": 27.3, "highest_NQR_line_MHz": 5.86}, "Pd": {"Vzz_1e21_V_per_m2": 10.6, "asymmetry": 0.0, "isotope": "105Pd", "quadrupole_coupling_size_MHz": 169, "highest_NQR_line_MHz": 50.6}, "Ga": {"Vzz_1e21_V_per_m2": 12.8, "asymmetry": 0.0, "Vzz_axis": "along c", "isotope": "69Ga", "quadrupole_coupling_size_MHz": 52.9, "highest_NQR_line_MHz": 26.4}}}, "structure": {"cell": {"a": 4.481, "c": 8.637}, "sites": [["Ba", "1a", 0, 0, 0], ["La", "1b", 0, 0, 0.5], ["Pd", "2d", "1/3", "2/3", 0.2842], ["Ga", "2d", "1/3", "2/3", 0.7246]], "relaxed_in": "r²SCAN", "starting_structure": "a calculated one from the Alexandria database"}, "ground_state": {"method": "r²SCAN", "program": "our DFT code", "energy_above_hull_meV_per_atom": 50, "magnetic_order": "none"}, "notes_on_the_results": {"notes": ["By Löwdin's projections, Ga's p orbital along the axis of Vzz holds 0.57 electrons, and the two across it 0.80 each on average. These counts move charge from anions to cations, so they compare only between sites with like neighbours, and to about 0.03 electron. In our tests such counts followed large changes of a gradient, but not always those of about 10%.", "At Ba, La and Pd, a coarser mesh of k-points may change the gradient by up to a quarter, or by 0.04 × 10²¹ V/m² where it is small."]}, "run_times": {"this_property": ["Our DFT code, r²SCAN single point with electric field gradients (6 atoms, 3,087 k-points): 15 s on 16 vCPUs (AMD EPYC).", "Our DFT code, r²SCAN single point with electric field gradients (6 atoms, 1,536 k-points): 28 s on 4 vCPUs (AMD EPYC).", "Our DFT code, r²SCAN single point (6 atoms, 726 k-points): 21 s on 4 vCPUs (AMD EPYC).", "Together these used 7.3 vCPU-minutes."]}}